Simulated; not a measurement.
{"material": "Cmce CoGe₂(111) on Pnma Co₂Si(001)", "family": "joints between two conductors", "design": {"substrate": "Co2Si", "film": "CoGe2", "fit": 1}, "method": "One abrupt interface between two stoichiometric slabs in vacuum, at 0 K, with the film strained to the substrate. Indices are on the axes of each space group's standard setting. Each crystal was relaxed beforehand in r²SCAN+rVV10 in VASP. The learned potential PET-MAD ranked its faces and endings, and with D3 chose the arrangement, and but for magnetic metals and some other magnets set the film's thinning and inner displacements and each slab's far face, which DFT holds as they are. r²SCAN+rVV10 in our DFT code (PAW, 480 eV, dipole correction) relaxed up to 6 Å on each side of the interface, and the same atoms of each slab alone, for up to three pairs of endings. The values are those of the pair with the highest work of separation less the cost of its two cuts, which is the potential's less what the bare slabs gain in DFT.", "check_against_measurements": {"summary": "The works were compared with published values for 30 pairs. The 6 pairs of solid elements, whose values rest on estimated surface energies, were 0.27 J/m² off (root mean square), but the 24 of a metal on a carbide, nitride or boride, mostly measured as liquid drops and then raised by 28% (the median by which the solid metals' calculated surface energies exceed their liquids' measured surface tensions), were 1.3 J/m² too high on average, and their differences hardly beat predicting none (1.15 against 1.26 J/m²). The work functions of 41 faces, nearly all of elements, were 0.31 eV off, and 0.11 eV too low on average. Works between other compounds, and the distance, are unchecked. About a fifth of the library was added after this comparison: most of its magnets, ordered alloys and semimetals, every crystal of over 24 atoms, and those with Pr, Nd or a noble gas.", "properties": {"work of separation": {"bar": "missed, with an error in a change of 1.18 J/m², against a bar of 0.45 and 1.44 for predicting no change", "least_change_taken_as_resolved": "1.45 J/m²"}, "contact potential": {"bar": "missed, with an error in a change of 0.41 eV, against a bar of 0.30 and 0.82 for predicting no change", "least_change_taken_as_resolved": "0.45 eV"}}}, "warnings": ["Co₂Si is taken to have no magnetic order, and so has no spin here, whether or not r²SCAN would give it a moment.", "Nothing tests how far the two crystals would react in time, or whether this interface could be grown. Other faces, endings or oxygen contents can give very different values."], "substrate": {"formula": "Co2Si", "space_group": "Pnma", "lattice_lengths_A": [4.798, 3.659, 6.982], "face": "(001)", "cells_in_the_ending": 1, "outer_planes_before_relaxing": "CoSi, Co at 1.1 Å, Co at 1.5 Å, CoSi at 2.4 Å", "on_the_relaxed_bare_face": "each element's outermost atom lies at a depth of 0.0 Å for Co and 0.2 Å for Si", "bare_work_function_eV": 4.78}, "film": {"formula": "CoGe2", "space_group": "Cmce", "lattice_lengths_A": [10.748, 5.582, 5.584], "face": "(111)", "cells_in_the_ending": 1, "outer_planes_before_relaxing": "Ge, Ge₃ at 1.0 Å, Co₂ at 1.4 Å, Co₂Ge at 2.4 Å (the cut goes through a plane of Ge₂, and leaves it partly filled, with Ge)", "on_the_relaxed_bare_face": "each element's outermost atom lies at a depth of 0.0 Å for Ge and 1.5 Å for Co", "note": "The lattice lengths are the unstrained crystal's, and the bare levels the strained film's.", "bare_work_function_eV": 4.99}, "fit": "2 cells of CoGe₂(111) on 5 of Co₂Si(001), with [1-10] along [1-10], in 87.8 Å² and 216 atoms; the film is strained by −0.3% and −2.6% in the plane and +1.3% along its normal", "values": {"work_of_separation_J_per_m2": 3.2, "shortest_distance_across_A": 2.23, "contact_potential_eV": 0.2}, "standard_errors": {"work_of_separation_J_per_m2": 0.06, "contact_potential_eV": 0.17}, "definitions": {"work_of_separation_J_per_m2": "The energy to part the interface into two relaxed slabs, with the film still strained.", "shortest_distance_across_A": "The shortest distance between an atom of the substrate and one of the film.", "contact_potential_eV": "The film's work function less the substrate's, on the bare faces that join.", "standard_errors": "Rough allowances for tied endings, a field in a slab, charge in r²SCAN's bands or a semimetal's gap on the k-mesh. They aren't statistical, and leave out the method's own error."}, "search": ["the learned potential PET-MAD, with D3's dispersion, relaxed 48 placings of 3 pairs of endings, and has a work of separation of 3.37 J/m² for this one", "Co₂Si ends, before relaxing and in one cell of its face, in CoSi, Co at 1.1 Å, Co at 1.5 Å, CoSi at 2.4 Å", "CoGe₂ ends, before relaxing and in one cell of its face, in Ge, Ge₃ at 1.0 Å, Co₂ at 1.4 Å, Co₂Ge at 2.4 Å (the cut goes through a plane of Ge₂, and leaves it partly filled, with Ge)"], "other_endings": ["in the same DFT with CoGe₂ ending in Ge₃, Co₂ at 0.5 Å, Co₂Ge at 1.4 Å, Ge₂ at 1.9 Å, which ranks 0.11 J/m² behind: contact potential −0.14 eV and work of separation 3.09 J/m², with a bare work function of 4.64 eV for CoGe₂ and Ge–Co nearest across (its joined cell's furthest atom, of Ge, moved 1.71 Å; less sure, for a rearranged joined cell)", "in the same DFT with CoGe₂ ending in Ge₂, Ge₃ at 1.0 Å, Co₂ at 1.4 Å, Co₂Ge at 2.4 Å, which ranks 0.31 J/m² behind: contact potential +0.19 eV and work of separation 2.87 J/m², with a bare work function of 4.97 eV for CoGe₂ and Ge–Co nearest across (its joined cell's furthest atom, of Ge, moved 1.07 Å)", "another pair of endings ties with the first, in this ranking or in the potential's alone, so its values could have come first"], "bonding": "shortest distance across 2.23 Å (Ge–Co, the film's atom first); contacts within 1.17 times their covalent radii and 0.7 Å of both atoms' shortest: Ge–Co 26.2 per nm² at 2.23–2.80 Å, Co–Si 4.6 per nm² at 2.30–2.48 Å, Ge–Si 5.7 per nm² at 2.44–2.68 Å, Co–Co 8.0 per nm² at 2.46–2.91 Å", "structure": {"cell_A": [[3.659, 4.798, 0.0], [-10.978, 9.595, 0.0], [0.0, 0.0, 43.2]], "symbols": "Co Si Co Co Si Co Co Si Co Co Si Co Co Si Co Co Si Co Co Si Co Co Si Co Co Si Co Co Si Co Co Si Co Co Si Co Co Si Co Co Si Co Co Si Co Co Si Co Co Si Co Co Si Co Co Si Co Co Si Co Co Si Co Co Si Co Co Si Co Co Si Co Co Si Co Co Si Co Co Si Co Co Si Co Co Si Co Co Si Co Co Si Co Co Si Co Co Si Co Co Si Co Co Si Co Co Si Co Co Si Co Co Si Co Co Si Co Co Si Co Ge Ge Ge Ge Co Co Co Co Ge Ge Ge Ge Ge Ge Ge Ge Co Co Co Co Ge Ge Ge Ge Ge Ge Ge Ge Co Co Co Co Ge Ge Ge Ge Ge Ge Ge Ge Co Co Co Co Ge Ge Ge Ge Ge Ge Ge Ge Co Co Co Co Ge Ge Ge Ge Ge Ge Ge Ge Co Co Co Co Ge Ge Ge Ge Ge Ge Ge Ge Co Co Co Co Ge Ge Ge Ge Ge Ge Ge Ge Co Co Co Co Ge Ge Ge Ge", "substrate_atoms": 120, "positions_from_the_learned_potential_A": [[-6.4, 11.0, 7.42], [-6.41, 13.33, 7.57], [-4.58, 9.78, 8.33], [-8.24, 7.41, 8.69], [-6.41, 11.1, 9.6], [-6.4, 13.57, 9.86], [-4.58, 10.41, 10.7], [-8.23, 8.12, 10.99], [-6.4, 11.82, 11.8], [-10.06, 9.42, 12.24], [-4.57, 10.55, 13.0], [-8.23, 8.02, 13.29], [-6.4, 11.17, 14.19], [-6.4, 13.44, 14.48], [-4.57, 9.78, 15.24], [-8.21, 7.38, 15.65], [-6.38, 11.06, 16.47], [-6.41, 13.59, 16.74], [-4.54, 10.45, 17.63], [-8.2, 8.1, 17.8], [-6.38, 11.83, 18.7], [-10.06, 9.43, 19.1], [-4.59, 10.81, 19.92], [-8.27, 8.29, 20.02], [-2.75, 6.2, 7.42], [-2.75, 8.53, 7.57], [-0.92, 4.98, 8.33], [-0.92, 7.41, 8.69], [-2.75, 6.3, 9.6], [-2.75, 8.77, 9.86], [-0.92, 5.61, 10.7], [-0.91, 8.12, 10.99], [-2.74, 7.02, 11.8], [-2.74, 9.42, 12.24], [-0.91, 5.75, 13.0], [-0.91, 8.02, 13.29], [-2.74, 6.37, 14.19], [-2.74, 8.64, 14.48], [-0.92, 4.97, 15.25], [-0.94, 7.38, 15.69], [-2.75, 6.25, 16.5], [-2.75, 8.79, 16.78], [-0.93, 5.58, 17.63], [-0.95, 8.12, 17.94], [-2.75, 6.97, 18.76], [-2.72, 9.47, 19.24], [-1.13, 5.61, 19.84], [-0.94, 7.86, 20.22], [-6.4, 6.2, 7.42], [-6.41, 8.53, 7.57], [-4.58, 4.98, 8.33], [-4.58, 7.41, 8.69], [-6.41, 6.3, 9.6], [-6.4, 8.77, 9.86], [-4.58, 5.61, 10.7], [-4.57, 8.12, 10.99], [-6.4, 7.02, 11.8], [-6.4, 9.42, 12.24], [-4.57, 5.75, 13.0], [-4.57, 8.02, 13.29], [-6.4, 6.37, 14.19], [-6.4, 8.64, 14.48], [-4.58, 4.98, 15.26], [-4.56, 7.39, 15.7], [-6.38, 6.27, 16.48], [-6.35, 8.78, 16.75], [-4.59, 5.64, 17.66], [-4.53, 8.16, 18.03], [-6.38, 7.06, 18.78], [-6.26, 9.48, 19.09], [-4.59, 5.9, 19.95], [-4.25, 8.08, 20.5], [0.91, 1.4, 7.42], [0.91, 3.73, 7.57], [-8.24, 9.78, 8.33], [-8.24, 12.21, 8.69], [0.91, 1.5, 9.6], [0.91, 3.97, 9.86], [-8.24, 10.41, 10.7], [-8.23, 12.92, 10.99], [0.92, 2.22, 11.8], [0.91, 4.62, 12.24], [-8.23, 10.55, 13.0], [-8.23, 12.82, 13.29], [0.91, 1.57, 14.19], [0.91, 3.84, 14.48], [-8.23, 9.78, 15.23], [-8.24, 12.18, 15.68], [0.9, 1.49, 16.51], [0.89, 3.97, 16.8], [-8.22, 10.41, 17.58], [-8.24, 12.93, 17.9], [0.91, 2.21, 18.81], [0.9, 4.61, 19.32], [-8.18, 10.63, 19.77], [-8.14, 12.8, 20.18], [0.91, 6.2, 7.42], [-2.75, 3.73, 7.57], [2.74, 4.98, 8.33], [-0.92, 2.61, 8.69], [0.91, 6.3, 9.6], [-2.75, 3.97, 9.86], [-0.92, 0.81, 10.7], [-0.91, 3.32, 10.99], [0.92, 7.02, 11.8], [-2.74, 4.62, 12.24], [-0.91, 0.95, 13.0], [-0.91, 3.22, 13.29], [0.91, 6.37, 14.19], [-2.74, 3.84, 14.48], [2.73, 4.98, 15.25], [-0.93, 2.58, 15.7], [0.9, 6.23, 16.46], [-2.76, 3.96, 16.75], [-0.93, 0.83, 17.66], [-0.94, 3.31, 17.98], [0.88, 6.96, 18.69], [-2.91, 4.53, 19.14], [-0.78, 0.89, 19.95], [-1.07, 3.16, 20.29], [-1.97, 7.57, 35.78], [-2.78, 5.32, 34.84], [-6.48, 6.44, 34.72], [0.23, 7.27, 34.86], [-5.07, 10.67, 34.22], [-5.02, 4.61, 34.34], [-5.8, 8.34, 33.41], [-2.08, 7.18, 33.36], [-3.54, 9.07, 33.35], [-8.06, 7.71, 32.92], [-4.35, 6.48, 32.97], [-5.85, 10.35, 32.01], [-0.87, 8.72, 32.06], [-6.01, 7.73, 31.1], [-2.33, 6.54, 31.07], [-3.23, 9.87, 30.91], [-4.6, 5.87, 30.58], [-4.59, 11.86, 30.56], [-1.69, 8.42, 29.72], [-5.34, 9.62, 29.72], [-3.07, 4.4, 29.46], [-3.96, 7.75, 29.21], [-0.28, 6.56, 29.21], [-4.11, 11.17, 28.28], [-5.42, 5.6, 28.28], [-1.93, 7.82, 27.36], [-5.57, 9.03, 27.35], [-2.8, 5.18, 27.1], [-7.85, 8.36, 26.84], [-4.19, 7.15, 26.84], [-4.97, 10.9, 25.98], [-4.92, 4.89, 26.0], [-6.33, 6.83, 25.79], [0.13, 7.82, 25.44], [-3.53, 9.02, 25.48], [-1.33, 5.69, 24.47], [-3.67, 6.39, 24.56], [-5.16, 10.24, 23.67], [-1.49, 9.09, 23.67], [-6.06, 7.55, 23.47], [-3.8, 8.37, 23.2], [-0.13, 7.26, 23.02], [-4.55, 6.16, 22.26], [-8.13, 7.15, 22.2], [-2.38, 7.08, 21.85], [-3.03, 10.02, 21.66], [-3.06, 4.38, 21.61], [-6.34, 8.58, 21.18], [-9.29, 9.97, 35.78], [-6.44, 12.52, 34.84], [0.84, 4.04, 34.72], [-7.08, 9.67, 34.86], [-1.41, 3.47, 34.22], [-8.68, 11.81, 34.34], [1.52, 5.94, 33.41], [-9.4, 9.58, 33.36], [0.12, 1.87, 33.35], [-0.74, 5.31, 32.92], [2.97, 4.08, 32.97], [-2.19, 3.15, 32.01], [-8.18, 11.12, 32.06], [1.31, 5.33, 31.1], [-9.65, 8.94, 31.07], [0.43, 2.67, 30.91], [-8.26, 13.07, 30.58], [-0.93, 4.66, 30.56], [-9.0, 10.81, 29.72], [-1.68, 2.42, 29.72], [-6.73, 11.59, 29.46], [-0.3, 0.55, 29.21], [-7.6, 8.95, 29.21], [-0.45, 3.98, 28.28], [1.89, 3.2, 28.28], [-9.25, 10.22, 27.36], [-1.91, 1.83, 27.35], [-6.46, 12.38, 27.1], [-0.53, 5.96, 26.84], [3.13, 4.75, 26.84], [-1.27, 3.7, 25.95], [-8.6, 12.1, 25.98], [1.01, 4.5, 25.73], [-7.22, 10.21, 25.45], [0.14, 1.85, 25.43], [-8.65, 8.06, 24.49], [-7.29, 13.68, 24.59], [-1.45, 3.14, 23.58], [-8.77, 11.51, 23.65], [1.32, 5.3, 23.38], [0.02, 1.35, 23.0], [-7.43, 9.56, 23.06], [2.88, 3.9, 22.44], [-0.8, 4.99, 22.11], [-9.62, 9.34, 21.7], [0.86, 3.1, 21.5], [-6.8, 11.57, 21.81], [0.84, 6.5, 21.02]], "relaxed_positions_A": [[-6.4, 11.0, 7.42], [-6.41, 13.33, 7.57], [-4.58, 9.78, 8.33], [-8.24, 7.41, 8.69], [-6.41, 11.1, 9.6], [-6.4, 13.57, 9.86], [-4.58, 10.41, 10.7], [-8.23, 8.12, 10.99], [-6.4, 11.82, 11.8], [-10.06, 9.42, 12.24], [-4.57, 10.55, 13.0], [-8.23, 8.02, 13.29], [-6.4, 11.17, 14.19], [-6.4, 13.44, 14.48], [-4.56, 9.79, 15.26], [-8.2, 7.4, 15.68], [-6.36, 11.06, 16.47], [-6.4, 13.58, 16.75], [-4.53, 10.45, 17.67], [-8.18, 8.14, 17.86], [-6.37, 11.82, 18.7], [-10.03, 9.44, 19.07], [-4.62, 10.81, 19.96], [-8.3, 8.29, 20.1], [-2.75, 6.2, 7.42], [-2.75, 8.53, 7.57], [-0.92, 4.98, 8.33], [-0.92, 7.41, 8.69], [-2.75, 6.3, 9.6], [-2.75, 8.77, 9.86], [-0.92, 5.61, 10.7], [-0.91, 8.12, 10.99], [-2.74, 7.02, 11.8], [-2.74, 9.42, 12.24], [-0.91, 5.75, 13.0], [-0.91, 8.02, 13.29], [-2.74, 6.37, 14.19], [-2.74, 8.64, 14.48], [-0.92, 4.99, 15.26], [-0.93, 7.4, 15.71], [-2.75, 6.25, 16.52], [-2.74, 8.78, 16.8], [-0.92, 5.59, 17.66], [-0.94, 8.13, 18.02], [-2.73, 6.96, 18.83], [-2.72, 9.45, 19.28], [-1.06, 5.58, 19.88], [-0.89, 7.81, 20.32], [-6.4, 6.2, 7.42], [-6.41, 8.53, 7.57], [-4.58, 4.98, 8.33], [-4.58, 7.41, 8.69], [-6.41, 6.3, 9.6], [-6.4, 8.77, 9.86], [-4.58, 5.61, 10.7], [-4.57, 8.12, 10.99], [-6.4, 7.02, 11.8], [-6.4, 9.42, 12.24], [-4.57, 5.75, 13.0], [-4.57, 8.02, 13.29], [-6.4, 6.37, 14.19], [-6.4, 8.64, 14.48], [-4.58, 5.0, 15.28], [-4.55, 7.4, 15.72], [-6.38, 6.26, 16.5], [-6.33, 8.78, 16.77], [-4.59, 5.65, 17.7], [-4.52, 8.16, 18.08], [-6.38, 7.05, 18.83], [-6.27, 9.47, 19.13], [-4.6, 5.86, 20.0], [-4.31, 8.07, 20.49], [0.91, 1.4, 7.42], [0.91, 3.73, 7.57], [-8.24, 9.78, 8.33], [-8.24, 12.21, 8.69], [0.91, 1.5, 9.6], [0.91, 3.97, 9.86], [-8.24, 10.41, 10.7], [-8.23, 12.92, 10.99], [0.92, 2.22, 11.8], [0.91, 4.62, 12.24], [-8.23, 10.55, 13.0], [-8.23, 12.82, 13.29], [0.91, 1.57, 14.19], [0.91, 3.84, 14.48], [-8.23, 9.8, 15.25], [-8.23, 12.2, 15.7], [0.91, 1.48, 16.51], [0.9, 3.98, 16.8], [-8.21, 10.44, 17.59], [-8.23, 12.96, 17.95], [0.93, 2.21, 18.81], [0.97, 4.62, 19.3], [-8.16, 10.62, 19.8], [-8.08, 12.77, 20.22], [0.91, 6.2, 7.42], [-2.75, 3.73, 7.57], [2.74, 4.98, 8.33], [-0.92, 2.61, 8.69], [0.91, 6.3, 9.6], [-2.75, 3.97, 9.86], [-0.92, 0.81, 10.7], [-0.91, 3.32, 10.99], [0.92, 7.02, 11.8], [-2.74, 4.62, 12.24], [-0.91, 0.95, 13.0], [-0.91, 3.22, 13.29], [0.91, 6.37, 14.19], [-2.74, 3.84, 14.48], [2.74, 5.0, 15.27], [-0.92, 2.6, 15.72], [0.9, 6.24, 16.48], [-2.77, 3.97, 16.78], [-0.92, 0.85, 17.69], [-0.93, 3.33, 18.01], [0.9, 6.95, 18.76], [-2.9, 4.53, 19.19], [-0.72, 0.9, 20.03], [-1.08, 3.23, 20.31], [-2.08, 7.55, 35.88], [-2.89, 5.3, 34.94], [-6.59, 6.42, 34.82], [0.12, 7.25, 34.96], [-5.18, 10.64, 34.32], [-5.14, 4.59, 34.44], [-5.91, 8.31, 33.5], [-2.2, 7.16, 33.45], [-3.65, 9.05, 33.45], [-8.17, 7.69, 33.02], [-4.47, 6.46, 33.07], [-5.96, 10.32, 32.11], [-0.98, 8.7, 32.16], [-6.13, 7.7, 31.2], [-2.45, 6.52, 31.17], [-3.34, 9.85, 31.01], [-4.72, 5.85, 30.68], [-4.71, 11.84, 30.66], [-1.8, 8.39, 29.82], [-5.45, 9.59, 29.82], [-3.19, 4.37, 29.56], [-4.08, 7.72, 29.31], [-0.4, 6.53, 29.3], [-4.22, 11.15, 28.38], [-5.54, 5.58, 28.38], [-2.04, 7.8, 27.45], [-5.68, 9.0, 27.45], [-2.91, 5.16, 27.19], [-7.96, 8.33, 26.94], [-4.31, 7.13, 26.94], [-5.08, 10.89, 26.06], [-5.02, 4.89, 26.07], [-6.44, 6.82, 25.87], [0.02, 7.81, 25.52], [-3.63, 9.0, 25.57], [-1.43, 5.69, 24.55], [-3.77, 6.4, 24.63], [-5.28, 10.19, 23.75], [-1.58, 9.1, 23.74], [-6.16, 7.57, 23.56], [-3.88, 8.34, 23.26], [-0.23, 7.27, 23.1], [-4.67, 6.19, 22.28], [-8.21, 7.04, 22.22], [-2.46, 7.09, 21.85], [-3.11, 9.96, 21.73], [-3.16, 4.39, 21.72], [-6.37, 8.47, 21.22], [-9.4, 9.95, 35.88], [-6.55, 12.5, 34.94], [0.73, 4.02, 34.82], [-7.2, 9.65, 34.96], [-1.52, 3.45, 34.32], [-8.8, 11.79, 34.44], [1.41, 5.91, 33.5], [-9.52, 9.56, 33.45], [0.01, 1.85, 33.45], [-0.86, 5.29, 33.02], [2.85, 4.06, 33.07], [-2.3, 3.13, 32.11], [-8.3, 11.1, 32.16], [1.19, 5.31, 31.2], [-9.77, 8.92, 31.17], [0.31, 2.65, 31.01], [-8.38, 13.04, 30.68], [-1.05, 4.64, 30.66], [-9.12, 10.79, 29.82], [-1.79, 2.4, 29.82], [-6.85, 11.57, 29.56], [-0.42, 0.53, 29.31], [-7.72, 8.93, 29.3], [-0.56, 3.95, 28.38], [1.78, 3.18, 28.38], [-9.36, 10.19, 27.45], [-2.02, 1.81, 27.45], [-6.57, 12.36, 27.19], [-0.64, 5.93, 26.94], [3.01, 4.73, 26.94], [-1.36, 3.68, 25.99], [-8.73, 12.06, 26.08], [0.91, 4.49, 25.82], [-7.35, 10.2, 25.52], [0.03, 1.79, 25.55], [-8.75, 8.05, 24.56], [-7.45, 13.54, 24.72], [-1.57, 3.15, 23.63], [-9.1, 11.37, 23.62], [1.21, 5.23, 23.45], [-0.47, 1.46, 22.32], [-7.62, 9.48, 23.03], [2.78, 3.76, 22.62], [-0.91, 5.04, 22.17], [-9.83, 9.27, 21.68], [0.89, 3.24, 21.41], [-6.91, 11.47, 21.94], [0.93, 6.5, 21.15]], "largest_force_eV_per_A": 0.028}, "notes_on_the_results": {"warnings": ["Co₂Si relaxed to a volume 6% under that of the measured structure from which it started."]}, "run_times": ["structure search with the learned potential PET-MAD and D3 (216 atoms): 602 s on 16 vCPUs (AMD EPYC).", "r²SCAN+rVV10 relaxation of a slab in our DFT code, 8 runs (96 to 216 atoms): 433 to 3,753 s each on 16 vCPUs (Intel Xeon).", "r²SCAN+rVV10 single point of a slab in our DFT code, 3 runs (216 atoms): 363 to 537 s each on 60 vCPUs (Intel Xeon).", "r²SCAN+rVV10 single point of a slab in our DFT code, 4 runs (96 to 120 atoms): 155 to 327 s each on 16 vCPUs (Intel Xeon)."]}